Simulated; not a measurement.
{"formula": "Zr2Pt2In", "space_group": "P4/mbm", "property": "relaxed structure and formation energy", "method": {"name": "r²SCAN", "program": "dft", "known_error": "On alloys and other crystals with few anions or none in our tests, it missed measured formation enthalpies by 0.05 eV per atom and volumes by 1.5% on average. Its competing phases and elements may have used any of our builds. Put on one zero, their energies agreed within 0.13 meV per atom in nine of ten, but about one magnetic run in fifty ended in another state."}, "notes": ["A learned potential took the relaxation's first steps, and DFT finished it. No distortion of lower symmetry was looked for, except any that an order of spins or orbitals brings, so the crystal may be unstable against one.", "The values with spin–orbit coupling rest on a further run, with no atom moved. All the others leave it out.", "The hull is built from a list of measured and predicted phases of these elements, in the same method. Most of those were relaxed by a learned potential and then loosely by DFT, which in a few left the potential's cell as it was.", "In our tests the cohesive energies of 22 transition metals missed by 0.4 eV per atom on average, and a compound carries its elements' errors in proportion.", "The states at the Fermi level are averaged over about 0.1 eV.", "The formation energy is relative to ω-Zr (lower in r²SCAN than its usual form), fcc Pt and tetragonal In."], "structure": {"cell": {"a": 7.573, "c": 3.401}, "sites": [["Zr", "4g", 0.1686, 0.6686, 0], ["Pt", "4h", 0.3699, 0.8699, 0.5], ["In", "2b", 0, 0, 0.5]], "relaxed_in": "r²SCAN", "before_relaxation": {"source": "a calculated one from the Alexandria database", "space_group": "P4/mbm", "cell": {"a": 7.64, "c": 3.4}, "sites": [["Zr", "4g", 0.169, 0.669, 0], ["Pt", "4h", 0.3703, 0.8703, 0.5], ["In", "2b", 0, 0, 0.5]]}}, "values": {"formation_energy_eV_per_atom": -1.049, "energy_above_hull_meV_per_atom": 14, "cohesive_energy_eV_per_atom": 6.08, "band_gap_eV": 0.0, "states_at_fermi_level_per_eV_per_atom": 0.44, "unenhanced_sommerfeld_coefficient_mJ_per_K2_per_mol_of_atoms": 1.03, "density_g_per_cm3": 11.7, "volume_Å3_per_atom": 19.51, "magnetic_order": "none", "formation_energy_with_spin_orbit_eV_per_atom": -1.04, "band_gap_with_spin_orbit_eV": 0.0, "states_at_fermi_level_with_spin_orbit_per_eV_per_atom": 0.46, "dimensions_of_bonding": 3, "is_polar": false, "nearest_neighbours_Å": {"Zr–Pt": 2.75, "Pt–In": 2.97}, "neighbours": {"Zr": "6 Pt (2 at 2.75 and 4 at 2.85 Å), 4 In at 3.29 Å and 3 Zr (2 at 3.40 and 1 at 3.61 Å)", "Pt": "6 Zr (2 at 2.75 and 4 at 2.85 Å), 1 Pt at 2.79 Å and 2 In at 2.97 Å", "In": "4 Pt at 2.97 Å, 8 Zr at 3.29 Å and 2 In at 3.40 Å"}, "lowest_mixture_of_other_formulas": [{"formula": "ZrPtIn", "space_group": "P-62c", "share_of_atoms": 0.6, "formation_energy_eV_per_atom": -0.932, "structure_is_by_analogy": true}, {"formula": "ZrPt", "space_group": "Cmcm", "share_of_atoms": 0.4, "formation_energy_eV_per_atom": -1.207, "structure_is_from": "the Materials Project"}], "energy_above_that_mixture_meV_per_atom": -7}, "notes_on_the_results": {"notes": ["The crystal lies 14 meV per atom above another structure of this formula, one from our own calculations in space group P4_2/mnm. That structure has a formation energy of −1.063 eV per atom and 19.4 Å³ per atom, and is listed with 20 atoms in its primitive cell. On its own mesh of k-points, that structure's gap is zero in r²SCAN.", "The relaxed crystal is itself among the listed phases, one built by analogy with a form of Zr₂Ni₂In.", "No lower state came from starting with parallel or opposed spins."]}, "run_times": {"relaxation_and_ground_state": ["The learned potential PET-MAD, first guess at the structure, which DFT may not use (10 atoms): 14 s on 4 vCPUs (AMD EPYC).", "r²SCAN single point, 9 runs (10 atoms): from 9 s (160 k-points, light settings) to 39 s (160 k-points, spin-polarised, light settings) on 4 vCPUs, summing to 2.8 min.", "r²SCAN single point, 3 runs (20 atoms, 96 k-points, spin-polarised, light settings): 13 to 19 s each on 16 vCPUs (AMD EPYC), summing to 45 s.", "r²SCAN relaxation (10 atoms, 192 k-points, 5 steps): 21 s on 4 vCPUs (AMD EPYC).", "r²SCAN relaxation (10 atoms, 450 k-points, 4 steps): 14 s on 16 vCPUs (AMD EPYC).", "r²SCAN single point with band energies (10 atoms, 216 k-points, bands at 138 k-points): 9 s on 16 vCPUs (AMD EPYC).", "r²SCAN single point with density of states (10 atoms, 108 k-points, 864-point k-mesh for the density of states): 21 s on 4 vCPUs (AMD EPYC).", "r²SCAN+SOC single point with density of states (10 atoms, 108 k-points, 864-point k-mesh for the density of states): 18 s on 16 vCPUs (AMD EPYC).", "Together these used 38 vCPU-minutes."]}}